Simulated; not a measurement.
{"formula": "Cs6InAs3", "space_group": "P2_1/m", "property": "refractive index and optical absorption", "method": {"name": "r²SCAN+rVV10 by independent particles, moved to HSE06's gap, without excitons, local fields, phonons or spin–orbit coupling", "program": "dft", "known_error": "In our tests on 54 crystals with direct gaps over 1.2 eV, it missed the refractive index measured below the gap by 3% on average, while Abbe numbers were about a quarter too high, and absorption near the edge was often only half the measured."}, "notes": ["The onsets share the error of HSE06's gap. In our tests on 150 semiconductors to which it gave 1 to 4 eV, HSE06 missed the measured gap by 0.3 eV on average, and was up to about 1 eV too narrow in ionic ones.", "The remaining notes are on the crystal's structure and ground state.", "The gap in r²SCAN+rVV10 is typically 20 to 30% too narrow, by our tests."], "values": {"refractive_index_at_long_wavelengths": 2.66, "electronic_permittivity": 7.06, "refractive_index_at_589_nm": 3.31, "refractive_index_at_589_nm_by_polarisation": {"along b": 2.93, "along c": 3.24, "perpendicular to the bc plane": 3.73}, "birefringence_at_long_wavelengths": 0.356, "birefringence_at_589_nm": 0.804, "abbe_number": null, "onset_of_direct_absorption_at_1_per_μm_eV": 1.6, "onset_above_band_gap_eV": 0.2, "onset_of_direct_absorption_at_10_per_μm_eV": 1.93, "direct_absorption_at_589_nm_per_μm": 13, "efficiency_of_an_ideal_solar_cell_0.5_μm_thick_by_direct_absorption_percent": 27.8}, "structure": {"cell": {"a": 10.403, "b": 6.306, "c": 12.141, "beta": 101.38}, "sites": [["Cs", "2e", 0.0389, 0.25, 0.0748], ["Cs", "2e", 0.055, 0.25, 0.4529], ["Cs", "2e", 0.3718, 0.25, 0.985], ["Cs", "2e", 0.3852, 0.25, 0.3261], ["Cs", "2e", 0.4055, 0.25, 0.6374], ["Cs", "2e", 0.7443, 0.25, 0.2163], ["In", "2e", 0.8285, 0.25, 0.7225], ["As", "2e", 0.0824, 0.25, 0.7712], ["As", "2e", 0.6872, 0.25, 0.8808], ["As", "2e", 0.71, 0.25, 0.5119]], "relaxed_in": "r²SCAN+rVV10", "starting_structure": "a measured one from the Crystallography Open Database"}, "ground_state": {"method": "r²SCAN+rVV10", "program": "dft", "energy_above_hull_meV_per_atom": 0, "magnetic_order": "none"}, "notes_on_the_results": {"notes": ["Every transition is moved up by 0.25 eV, which makes the least direct gap 1.42 eV, as in HSE06. That is also its band gap, to within 0.02 eV.", "The transition across r²SCAN+rVV10's least direct gap, at Γ, is weak: its Kane energy 2|p|²/m is 0.78 eV, as a mean over polarisations. The first transition at that point whose mean Kane energy is 1 eV or more lies 0.24 eV higher.", "Some polarisation reaches 1 per μm at 1.45 eV, and at 1.85 eV all of them do, a spread of 0.40 eV. The first polarisation lies at 33° from a and the last along b, 90° apart.", "Up to 8 eV, the mean ε₂, smoothed, has a peak of 8.8 at 3.5 eV.", "Light of 589 nm lies above the direct gap, so the index there is the real part of a complex one, which we haven't tested and which can change fast with the wavelength. The mean index doesn't rise from 656 nm to 486, where it is 3.38 and 3.07, so it has no Abbe number.", "Sunlight (AM1.5G) offers 32.7 mA/cm² above the band gap of 1.40 eV, of which a film 500 nm thick on a mirror, with no reflection at its front, absorbs 27.4. With only the radiative loss of a perfect absorber with that gap, a film's efficiency would be 27.8%."]}, "run_times": {"this_property": ["HSE06 single point with band energies (20 atoms, 18 k-points, bands at 9 k-points): 63 s on 32 vCPUs (AMD EPYC).", "r²SCAN+rVV10 single point with independent-particle optics, 2 runs (20 atoms, 24 k-points): 30 s (1 k-point for the optics, 35 empty bands) and 11 min (131 empty bands) on 16 vCPUs (AMD EPYC).", "Together these used 3.5 vCPU-hours."]}}